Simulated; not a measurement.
{"formula": "RhIrSi", "space_group": "F-43m", "property": "plasma frequency and Fermi velocity", "method": {"name": "r²SCAN", "program": "The DFT code and BoltzTraP2 26.3.1", "known_error": "In our tests on 28 metals, its plasma frequencies missed the measured ones by 13% in the median and were mostly too high, most of all in the magnets Fe and FeSn, at 1.7 and 2.6 times the measured."}, "notes": ["BoltzTraP2 interpolated the bands from 165 irreducible k-points. The sums over the Fermi surface are at 300 K, without spin–orbit coupling. The plasma frequency is Drude's, unscreened. All electrons are taken to have one mean free path λ, which isn't calculated. Correlations that make electrons heavier are left out."], "structure": {"cell": {"a": 5.592}, "sites": [["Rh", "4a", 0, 0, 0], ["Ir", "4b", 0.5, 0.5, 0.5], ["Si", "4c", 0.25, 0.25, 0.25]], "relaxed_in": "r²SCAN", "starting_structure": "a calculated one from the Alexandria database"}, "values": {"plasma_frequency_eV": 8.41, "rms_fermi_velocity_1e5_m_per_s": 7.23, "resistivity_times_mean_free_path_1e-16_ohm_m2": 5.75}, "ground_state": {"method": "r²SCAN", "program": "dft", "energy_above_hull_meV_per_atom": 30, "magnetic_order": "none"}, "notes_on_the_results": {"notes": ["On their own k-mesh, these sums have 0.75 states per eV and atom at the Fermi level."]}, "run_times": {"this_property": ["r²SCAN single point with band energies, 3 runs (3 atoms, 1,024 k-points): from 6 s (bands at 72 k-points) to 11 s (bands at 320 k-points) on 4 vCPUs (AMD EPYC), summing to 25 s.", "BoltzTraP2, band interpolation and Boltzmann transport, 2 runs (3 atoms, 6 bands): 12 s (72 irreducible k-points) and 14 s (165 irreducible k-points) on 4 vCPUs (AMD EPYC).", "Together these used 3.4 vCPU-minutes."]}}